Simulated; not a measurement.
{"formula": "NaLi2Co(CO3)(PO4)", "space_group": "P2_1", "property": "magnetic ground state among collinear orders", "method": {"name": "r²SCAN+U (U = 2.3 eV on Co)", "program": "dft", "known_error": "On oxides and halides with a U in our tests, it told rightly whether a magnet has a net moment or is an antiferromagnet in 158 of 184, missed measured ordered moments by 0.3 μB on average, and gave an order to 10 of 11 that really have none. Its competing phases and elements may have used any of our builds. Put on one zero, their energies agreed within 0.13 meV per atom in nine of ten, but about one magnetic run in fifty ended in another state."}, "notes": ["The moments are spins alone, and a site's is that within a sphere whose radius is about 0.4 of its atom's shortest bond.", "In our tests on oxides, the gap in r²SCAN with a U missed measured ones by 0.5 eV on average, and was about as often too wide as too narrow."], "caution": "Some of these results are doubtful; see the notes after them.", "values": {"magnetic_order": "antiferromagnetic", "kind_of_order_is_decided_in_this_method": true, "net_moment_μB_per_formula_unit": 0.0, "site_moments_μB": {"Co": [2.61, -2.61]}, "list_of_orders": [{"order": "the ground state's order (spins opposed in half of the Co–Co pairs at 4.84 Å, 1/4 at 5.01 Å, half at 6.75 Å and half at 7.40 Å)", "energy_meV_per_magnetic_atom": -2.2}, {"order": "spins opposed in half of the Co–Co pairs at 4.84 Å, 3/4 at 5.01 Å, half at 6.75 Å and half at 7.40 Å", "energy_meV_per_magnetic_atom": -2.1}, {"order": "spins opposed in none of the Co–Co pairs at 4.84 Å, none at 5.01 Å, all at 6.75 Å and all at 7.40 Å", "energy_meV_per_magnetic_atom": 0.0}, {"order": "parallel spins", "energy_meV_per_magnetic_atom": 0}, {"order": "spins opposed in all of the Co–Co pairs at 4.84 Å, half at 5.01 Å, none at 6.75 Å and all at 7.40 Å", "energy_meV_per_magnetic_atom": 0.1}]}, "structure": {"cell": {"a": 5.008, "b": 6.523, "c": 8.429, "beta": 95.1}, "sites": [["Na", "2a", 0.2266, 0, 0.2649], ["Li", "2a", 0.2319, 0.4736, 0.2739], ["Li", "2a", 0.2941, 0.7485, 0.8977], ["Co", "2a", 0.2908, 0.2266, 0.661], ["C", "2a", 0.1809, 0.2396, 0.9543], ["P", "2a", 0.2294, 0.7361, 0.5909], ["O", "2a", 0.0079, 0.2164, 0.8317], ["O", "2a", 0.078, 0.2635, 0.4383], ["O", "2a", 0.0996, 0.2647, 0.0928], ["O", "2a", 0.2969, 0.5469, 0.697], ["O", "2a", 0.35, 0.9161, 0.6935], ["O", "2a", 0.3459, 0.7221, 0.4296], ["O", "2a", 0.4307, 0.2378, 0.9307]], "relaxed_in": "r²SCAN+U (U = 2.3 eV on Co)", "starting_structure": "a calculated one from the Materials Project"}, "ground_state": {"method": "r²SCAN+U", "program": "dft", "energy_above_hull_meV_per_atom": 38}, "notes_on_the_results": {"notes": ["By their coarse meshes of k-points, the list's energies can be several meV off.", "Spins are opposed in half of the Co–Co pairs at 4.84 Å and in 1/4 at 5.01 Å. The spins form (011) layers 0.9 to 4.2 Å apart, two up and two down.", "This is the lowest state found from 11 collinear starts. The list's distances and energies, per Co, are from rougher runs with fewer k-points, on the structure relaxed from parallel spins. With the full k-points, and relaxed only where that promised a gain, this state lies 2.2 meV per Co below parallel spins. Relaxing this order promised next to no gain, so its structure is the one to which the parallel start relaxed. The list leaves out further states, from +0.1 up.", "The electrons with a U may settle in several states, and this is the lowest that a search found in this cell."]}}